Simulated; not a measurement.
{"material": "amorphous Nb₂O₅", "defect": "holes trapped by the film itself, singly and as a closed-shell pair", "method": "These results are calculated by density functional theory, in the hybrid HSE06 unless a key names another functional. The film is modelled by 6 periodic cells, with no surface, which were chosen from 8 for a low energy and a wide gap. First the learned potential PET-MAD-S 1.6 quenched them from the melt at about 60 K/ps, with springs to keep hot anions from pairing. r²SCAN then aged each by keeping whichever of over 100 local disturbances lowered it, and r²SCAN+rVV10 relaxed it to zero stress. Plain r²SCAN then relaxed its atoms once more. Each site is one cell, with the deepest trap that was found in it at each charge. A pair can lie elsewhere than a single carrier, or switch several bonds, so U needn't be one trap's. Our plane-wave PAW DFT code relaxed each charge at fixed volume and spin, first in r²SCAN (500 eV) from distorted starts and from the neighbouring charges' structures, and then in HSE06 (450 eV) from the best of those, at Γ. Spin–orbit coupling and zero-point motion are left out. Charged cells have Kumagai and Oba's correction, and vertical levels that of Gake et al., both in our own code, with the film's dielectric constants from perturbation theory in r²SCAN, at Γ in one to three of its cells.", "known_error": "In our tests, mostly on vacancies, H and main-group guests in oxides and nitrides, a site's thermodynamic level in HSE06 moved by 0.05 eV in VASP at the same structures (root mean square), by 0.2 in a cell four times as large, and by 0.2 with 60% more starts, which moved a mean of six sites by 0.1. Most hardly moved, and a few by 1 eV or more. Those starts moved HSE06's vertical levels by 0.4 eV, and formation energies in both HSE06 and r²SCAN by 0.2, apart from two sites in Si₃N₄. Where we compared them, HSE06's gaps of such cells lay from about 1.5 eV under measured ones (SiO₂ and AlN) to about 1 over (Nb₂O₅), so whether a level near an edge is in a real film's gap isn't settled.", "check_against_measurements": "In HSE06, eleven vertical levels in amorphous oxides were 0.9 eV from measured absorption, photoemission and detrapping energies (root mean square), which misses our bar of 0.6, though an absorption also has the attraction that these leave out. The error in a change was 1.2 eV, against 2.1 for predicting none. HSE06's thermodynamic levels in two silicate glasses failed against redox potentials in melts: under 80% of pairs were in order, and changes were worse than predicting none. A melt compensates each charge and these cells don't, and the errors follow the defect's charge, by about 1 eV for each unit.", "warnings": ["Some of these results are doubtful; see the notes after them."], "definitions": "A level is the Fermi level at which two relaxed charges are equal in energy, whatever barrier lies between them. A vertical level keeps the atoms of its first charge, and has no attraction between electron and hole. Each method's edges are its own highest filled and lowest empty levels of the same cell with nothing added. They can be tail states, and they and the film's own traps can lie on the miscoordinated atoms that a fast quench leaves. U is the level at which a charge gains an electron less that at which it loses one. A carrier counts as spread if under about half of it lies in a sphere of 15 atoms' volume. So small a cell can't hold a shallow, hydrogen-like state. A state with no unpaired electron is spin-restricted. Each method has its own state of each charge, which is the lowest that it found, except that one with a spread carrier has to be 0.7 eV lower to count. Charges that weren't tried can be lower, as the film itself can trap further carriers. A bond is any contact within 0.45 Å of the covalent radii's sum that no third atom bridges at over 80°. An atom's spin or share is that in its Voronoi cell.", "charges_tried": ["+2", "+1", "0"], "site": "1 of 6", "the_host_cells_atoms_by_number_of_bonds_in_r2scan": {"Nb": {"5": 5, "6": 20, "7": 5}, "O": {"2": 46, "3": 28, "4": 1}}, "structure_before_relaxing_made_from_the_r2scan_host": {"lattice_angstrom": [[11.512, -0.015, 0.574], [-0.01, 10.748, 0.64], [0.573, 0.649, 11.351]], "positions_angstrom": {"Nb1": [6.66, 9.51, 2.52], "Nb2": [5.42, 9.87, 7.7], "Nb3": [1.35, 2.4, 8.86], "Nb4": [9.35, 10.82, 0.12], "Nb5": [4.85, 7.41, 5.69], "Nb6": [8.28, 1.23, 5.79], "Nb7": [1.37, 9.52, 9.82], "Nb8": [2.93, 7.28, 12.13], "Nb9": [1.31, 6.14, 6.34], "Nb10": [6.07, 6.37, 10.17], "Nb11": [9.18, 4.32, 4.48], "Nb12": [0.21, 3.39, 5.44], "Nb13": [8.45, 7.42, 4.72], "Nb14": [11.64, 7.8, 3.93], "Nb15": [4.45, 2.54, 7.27], "Nb16": [4.84, 9.69, 11.32], "Nb17": [7.38, 2.85, 9.11], "Nb18": [4.88, 6.33, 2.7], "Nb19": [8.22, 8.67, 9.58], "Nb20": [0.41, 5.66, 10.1], "Nb21": [8.89, 1.68, 2.22], "Nb22": [4.58, 11.41, 5.07], "Nb23": [0.83, 11.32, 3.8], "Nb24": [3.16, 1.67, 0.41], "Nb25": [9.33, 5.88, 8.01], "Nb26": [3.36, 6.82, 8.75], "Nb27": [10.09, 7.29, 0.98], "Nb28": [10.92, 9.35, 7.28], "Nb29": [5.66, 3.29, 1.01], "Nb30": [5.6, 3.68, 4.57], "O31": [0.55, 2.57, 7.08], "O32": [9.12, 7.92, 11.44], "O33": [4.17, 7.73, 4.01], "O34": [11.04, 6.0, 12.29], "O35": [8.21, 5.82, 3.73], "O36": [5.47, 10.42, 3.51], "O37": [7.19, 9.56, 8.24], "O38": [9.99, 12.15, 1.37], "O39": [10.49, 0.82, -1.7], "O40": [3.96, 7.71, 1.37], "O41": [9.75, 2.8, 5.75], "O42": [4.13, 2.53, 5.24], "O43": [11.93, 7.79, 10.79], "O44": [4.77, 5.55, 8.98], "O45": [2.79, 2.76, 10.28], "O46": [1.93, 0.61, 9.08], "O47": [2.37, 6.08, 10.71], "O48": [7.7, 6.59, 9.14], "O49": [9.35, 10.58, 6.9], "O50": [2.84, 3.19, 7.82], "O51": [5.41, 2.15, 3.33], "O52": [1.75, 4.51, 5.46], "O53": [2.94, 11.13, 4.53], "O54": [3.98, 11.17, 11.95], "O55": [4.82, 10.13, 9.47], "O56": [0.87, 9.41, 3.04], "O57": [3.27, 6.6, 6.67], "O58": [9.48, 3.37, 2.92], "O59": [10.19, 8.12, 5.31], "O60": [9.85, 7.58, 2.89], "O61": [4.17, 11.39, 7.31], "O62": [8.54, 4.27, 8.42], "O63": [0.89, 2.18, 4.26], "O64": [4.3, 7.54, 10.4], "O65": [8.35, 1.92, 10.3], "O66": [7.4, 3.32, 4.95], "O67": [10.93, 4.8, 4.67], "O68": [11.14, 9.9, 11.85], "O69": [8.16, 10.55, 1.92], "O70": [0.44, 10.28, 5.51], "O71": [10.45, 5.92, 9.6], "O72": [6.74, 7.34, 5.71], "O73": [7.89, 1.93, 7.56], "O74": [4.99, 5.6, 4.65], "O75": [9.43, 8.01, 8.16], "O76": [6.58, 8.27, 10.51], "O77": [-0.81, 0.88, 2.57], "O78": [0.7, 6.99, 1.65], "O79": [1.66, 5.92, 8.36], "O80": [6.46, 0.56, 5.78], "O81": [6.72, 4.38, 10.44], "O82": [8.93, 10.21, 10.26], "O83": [5.55, 2.26, 8.82], "O84": [5.95, 6.1, 12.02], "O85": [4.77, 9.42, 5.85], "O86": [6.32, 7.53, 2.49], "O87": [0.52, 3.81, 9.87], "O88": [3.72, 3.36, 1.14], "O89": [3.06, 5.69, 2.24], "O90": [11.55, 9.89, 8.91], "O91": [4.96, 7.95, 7.81], "O92": [5.75, 4.5, 2.75], "O93": [1.84, 1.26, 1.68], "O94": [11.93, 7.75, 7.34], "O95": [2.58, 9.11, 11.28], "O96": [8.25, 1.01, 3.88], "O97": [8.87, 5.9, 6.17], "O98": [5.19, 1.59, 0.39], "O99": [5.5, 3.93, 6.63], "O100": [2.48, 8.59, 8.67], "O101": [11.13, 5.18, 7.26], "O102": [6.44, 10.24, 12.13], "O103": [7.82, 9.0, 4.05], "O104": [1.27, 6.96, 4.52], "O105": [7.43, 2.61, 1.48]}}, "gap_in_hse06_ev": 4.23, "gap_in_r2scan_ev": 3.12, "levels": [{"charges": "+2/+1", "above_valence_edge_in_hse06_ev": 1.78, "below_conduction_edge_in_hse06_ev": 2.45, "above_valence_edge_in_r2scan_ev": 0.85}, {"charges": "+1/0", "above_valence_edge_in_hse06_ev": 1.32, "below_conduction_edge_in_hse06_ev": 2.91, "above_valence_edge_in_r2scan_ev": 0.59}, {"charges": "+2/0", "above_valence_edge_in_hse06_ev": 1.55, "below_conduction_edge_in_hse06_ev": 2.68, "above_valence_edge_in_r2scan_ev": 0.72}], "vertical_levels": [{"from_charge": "+1", "to_charge": "+2", "above_valence_edge_in_hse06_ev": -0.4, "below_conduction_edge_in_hse06_ev": 4.64, "notes_on_hse06": ["Here it lies within the valence band."]}, {"from_charge": "+1", "to_charge": "0", "above_valence_edge_in_hse06_ev": 3.34, "below_conduction_edge_in_hse06_ev": 0.89}], "u_by_charge_in_hse06_ev": {"+1": -0.46}, "states_in_hse06": [{"charge": "+2", "unpaired_electrons": 0, "carriers": "bound", "lowest_of_the_charges_tried_at_fermi_levels": "below 1.55 eV", "correction_included_in_hse06_ev": 0.22, "new_bonds_between_anions": ["O88–O98 at 1.50 Å"], "trapped_pairs": [{"what": "two holes, in a new bond", "mainly_on": [{"atom": "O88", "bonds": "O at 1.50, Nb at 2.06, Nb at 2.08 Å"}, {"atom": "O98", "bonds": "O at 1.50, Nb at 2.01, Nb at 2.08 Å"}]}], "unpaired_electrons_tried_in_either_method": [0], "starts": {"HSE06": 2, "r²SCAN": 10}, "largest_force_ev_per_angstrom": 0.023, "relaxed_positions_of_atoms_that_moved_over_0.15_angstrom": {"Nb11": [9.15, 4.17, 4.32], "Nb16": [4.88, 9.54, 11.25], "Nb21": [9.05, 1.49, 2.25], "Nb23": [0.81, 11.28, 3.94], "Nb24": [2.9, 1.41, 0.35], "Nb29": [6.0, 3.48, 1.1], "O38": [10.11, 11.99, 1.39], "O39": [10.35, 0.84, -1.77], "O45": [2.6, 2.74, 10.32], "O58": [9.55, 3.27, 2.79], "O72": [6.66, 7.37, 5.55], "O88": [3.98, 2.98, 1.11], "O89": [3.16, 5.52, 2.04], "O93": [1.67, 1.17, 1.65], "O97": [8.79, 6.24, 6.3], "O98": [4.89, 1.85, 0.75]}}, {"charge": "+1", "unpaired_electrons": 1, "carriers": "bound", "correction_included_in_hse06_ev": 0.04, "atoms_with_most_spin": [{"atom": "O98", "spin": 0.52, "bonds": "Nb at 1.94, Nb at 2.06 Å"}, {"atom": "O88", "spin": 0.51, "bonds": "Nb at 2.00, Nb at 2.00 Å"}], "other_minima": [{"uncorrected_energy_over_this_in_hse06_ev": 0.24, "unpaired_electrons": 1}, {"uncorrected_energy_over_this_in_hse06_ev": 0.4, "unpaired_electrons": 1}, {"uncorrected_energy_over_this_in_hse06_ev": 1.98, "unpaired_electrons": 1}], "unpaired_electrons_tried_in_either_method": [1], "starts": {"HSE06": 7, "r²SCAN": 11}, "largest_force_ev_per_angstrom": 0.018, "relaxed_positions_of_atoms_that_moved_over_0.15_angstrom": {"Nb24": [3.04, 1.51, 0.38], "Nb29": [5.81, 3.4, 1.04], "O88": [3.82, 3.23, 1.04], "O89": [3.1, 5.6, 2.12], "O98": [5.08, 1.67, 0.56]}}, {"charge": "0", "unpaired_electrons": 0, "lowest_of_the_charges_tried_at_fermi_levels": "above 1.55 eV", "unpaired_electrons_tried_in_either_method": [0], "starts": {"HSE06": 2, "r²SCAN": 3}, "largest_force_ev_per_angstrom": 0.017}], "notes_on_the_results": {"warnings": ["A later check found that this learned potential's quench tends to leave Nb₂O₅ too open. We haven't tested how that affects the defects."]}}